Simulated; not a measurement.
{"formula": "Cs2TlAgBr6", "space_group": "Fm-3m", "property": "relaxed structure and ground state", "method": {"name": "r²SCAN", "program": "dft", "spin_orbit_shift_from": {"band gap": "r²SCAN+SOC", "formation energy": "r²SCAN+SOC"}, "in_general": "The crystal is relaxed with density functional theory in a plane-wave PAW code, using r²SCAN, a meta-GGA functional, with spin. DFT starts from a learned potential's guess (PET-MAD or PET-OMat) where that lies near the starting structure, and from the starting structure too where the guess goes far. A few collinear magnetic orders are tried wherever a moment survives, and the relaxation keeps the starting symmetry unless such an order lowers it. All this is at 0 K, for perfectly ordered crystals, without zero-point energy, spin–orbit coupling, a Hubbard U or long-range dispersion forces."}, "values": {"volume_Å3_per_atom": 34.7, "density_g_per_cm3": 5.06, "formation_energy_eV_per_atom": -1.22, "cohesive_energy_eV_per_atom": 2.65, "band_gap_eV": 0.0, "formation_energy_with_spin_orbit_eV_per_atom": -1.21, "band_gap_with_spin_orbit_eV": 0.0, "magnetic_order": "none"}, "structure": {"cell": {"a": 11.155}, "sites": [["Cs", "8c", 0.25, 0.25, 0.25], ["Tl", "4a", 0, 0, 0], ["Ag", "4b", 0.5, 0.5, 0.5], ["Br", "24e", 0.2513, 0, 0]], "relaxed_in": "r²SCAN", "starting_structure": "a calculated one from the Materials Project", "before_relaxation": {"space_group": "Fm-3m", "cell": {"a": 11.148}, "sites": [["Cs", "8c", 0.25, 0.25, 0.25], ["Tl", "4a", 0, 0, 0], ["Ag", "4b", 0.5, 0.5, 0.5], ["Br", "24e", 0.2515, 0, 0]]}}, "notes_on_the_results": {"notes": ["Relaxed Cs₂TlAgBr₆: space group Fm-3m, 10 atoms in the primitive cell, 34.70 Å³ per atom, 5.06 g/cm³", "Neighbours: Cs has 12 Br at 3.94 Å [CsBr₁₂ cuboctahedron]. Tl has 6 Br at 2.80 Å [TlBr₆ octahedron]. Ag has 6 Br at 2.77 Å [AgBr₆ octahedron]. Br has 1 Ag at 2.77 Å, 1 Tl at 2.80 Å (Ag–Br–Tl 180°) and 4 Cs at 3.94 Å.", "Formation energy: −1.220 eV per atom, from bcc Cs (space group Im-3m), hcp Tl (space group P6_3/mmc), fcc Ag (space group Fm-3m) and solid Br₂ (space group Cmce).", "Magnetism: no moments. No lower state came from starting with parallel spins.", "Band gap (r²SCAN): none, as the valence and conduction bands overlap, by at least 0.18 eV. The density of states at the Fermi level, averaged over about 0.1 eV, is 0.15 per eV per atom.", "Band gap in r²SCAN, with spin–orbit coupling: none, as the valence and conduction bands overlap by at least 0.15 eV. Without it there is none, as they overlap by at least 0.18 eV. The two overlaps come from different k-points, so a change in them needn't all be the coupling's. The coupling lowers the density of states at the Fermi level by 0.01 per eV per atom, to 0.14.", "In r²SCAN the coupling raises the formation energy by 0.010 eV per atom, to −1.210."]}, "run_times": {"this_calculation": ["r²SCAN single point, 5 runs (10 atoms): from 4 s (4×4×4 k-mesh, light settings) to 7 s (7×7×7 k-mesh) on 4 vCPUs (AMD EPYC), summing to 26 s.", "r²SCAN relaxation (10 atoms, 5×5×5 k-mesh, 4 steps): 7 s on 4 vCPUs (AMD EPYC).", "r²SCAN single point with band energies, 3 runs (10 atoms, 5×5×5 k-mesh): from 5 s (bands at 13 k-points) to 9 s (bands at 47 k-points) on 4 vCPUs (AMD EPYC), summing to 21 s.", "r²SCAN single point with band energies (10 atoms, 5×5×5 k-mesh, bands at 97 k-points): 8 s on 16 vCPUs (AMD EPYC).", "r²SCAN single point with density of states (10 atoms, 4×4×4 k-mesh, 8×8×8 k-mesh for the density of states): 5 s on 4 vCPUs (AMD EPYC).", "r²SCAN+SOC single point with density of states (10 atoms, 4×4×4 k-mesh, 8×8×8 k-mesh for the density of states): 21 s on 16 vCPUs (AMD EPYC).", "r²SCAN+SOC single point with band energies (10 atoms, 4×4×4 k-mesh, bands at 9 k-points): 9 s on 16 vCPUs (Intel Xeon).", "Together these used 14 vCPU-minutes."]}}